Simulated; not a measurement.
{"formula": "K2CuNbSe4", "space_group": "Fddd", "property": "Seebeck coefficient against doping and temperature", "of": {"carriers": "electrons"}, "method": {"name": "Boltzmann equation at a constant relaxation time, on HSE06's bands with spin–orbit coupling, as our own script fitted them to its levels and r²SCAN's", "program": "The DFT code and BoltzTraP2 26.3.1", "known_error": "In our only tests with gaps over 1 eV in r²SCAN, on three oxides and TiCoSb, whose gaps reach 2.2 eV, it fell short of all 14 measured coefficients, typically by a third. Our checks add no k-points between the lines that a note describes, so a value can occasionally be off by several times what they show, above all where many bands cross near an edge, as in a supercell."}, "notes": ["Each mass is that of one parabolic band with as many electrons and the same conductivity or Seebeck coefficient.", "While one sign of carrier conducts, the coefficient depends on how the relaxation time changes with energy, and not on its length. The second set of values has scattering in proportion to the density of states, which in doped crystals missed measurements by more, nearly always falling short, and sometimes had the wrong sign.", "The highest power factor is sought among the dopings of 10¹⁷ to 10²¹ per cm³ that give the coefficient the carriers' own sign, and leave the Fermi level within 0.5 eV of the gap.", "Doping only moves the Fermi level in the static crystal's bands, which is crude at 10²¹ per cm³. Phonon drag and polarons are left out, and whether the crystal can be so doped or so heated isn't calculated.", "The remaining notes are on the crystal's structure and ground state.", "r²SCAN+rVV10 puts Cu's and Ag's filled d levels too high, so such a compound's gap is typically 0.6 to 1.1 eV too narrow, and can close."], "caution": "Some of these results are doubtful; see the notes after them.", "structure": {"origin_choice": 2, "cell": {"a": 5.709, "b": 13.387, "c": 23.793}, "sites": [["K", "16g", 0.125, 0.125, 0.4451], ["Cu", "8a", 0.125, 0.125, 0.125], ["Nb", "8b", 0.125, 0.125, 0.625], ["Se", "32h", 0.1213, 0.2707, 0.9327]], "relaxed_in": "r²SCAN+rVV10", "starting_structure": "a calculated one from the Materials Project"}, "values": {"net_doping_per_cm3": [1e+18, 1e+19, 1e+20, 1e+21], "seebeck_coefficient_microvolt_per_K": {"300 K": [-609, -411, -218, -61], "600 K": [-686, -488, -292, -109], "900 K": [-731, -532, -335, -145]}, "seebeck_coefficient_with_scattering_by_density_of_states_microvolt_per_K": {"300 K": [-571, -374, -181, -34], "600 K": [-644, -446, -249, -64], "900 K": [-686, -488, -290, -97]}, "seebeck_coefficient_by_axis_microvolt_per_K": {"a": {"300 K": [-613, -415, -222, -58], "600 K": [-686, -487, -290, -102], "900 K": [-728, -530, -332, -140]}, "b": {"300 K": [-606, -408, -214, -62], "600 K": [-682, -484, -287, -101], "900 K": [-721, -523, -325, -131]}, "c": {"300 K": [-585, -387, -189, -137], "600 K": [-731, -534, -344, -213], "900 K": [-808, -609, -414, -228]}}, "conductivity_over_relaxation_time_1e18_per_ohm_m_s": {"300 K": [0.018, 0.17, 1.7, 13], "600 K": [0.014, 0.14, 1.4, 11], "900 K": [0.011, 0.11, 1.1, 8.8]}, "conductivity_over_relaxation_time_by_axis_1e18_per_ohm_m_s": {"a": {"300 K": [0.031, 0.31, 3.0, 25], "600 K": [0.025, 0.25, 2.5, 20], "900 K": [0.019, 0.19, 1.9, 15]}, "b": {"300 K": [0.019, 0.19, 1.8, 14], "600 K": [0.015, 0.15, 1.5, 12], "900 K": [0.011, 0.11, 1.1, 8.8]}, "c": {"300 K": [0.0026, 0.026, 0.24, 1.2], "600 K": [0.0021, 0.021, 0.2, 2.1], "900 K": [0.0022, 0.022, 0.22, 2.3]}}, "fermi_level_above_the_conduction_band_bottom_eV": {"300 K": [-0.12, -0.06, 0.0, 0.13], "600 K": [-0.3, -0.18, -0.06, 0.1], "900 K": [-0.51, -0.33, -0.15, 0.06]}, "conductivity_mass_in_electron_masses": {"300 K": [1.6, 1.6, 1.7, 2.1], "600 K": [2.0, 2.0, 2.0, 2.5], "900 K": [2.6, 2.6, 2.6, 3.2]}, "seebeck_mass_in_electron_masses": {"300 K": [2.5, 2.4, 2.4, 2.1], "600 K": [2.2, 2.2, 2.2, 2.0], "900 K": [2.1, 2.1, 2.1, 1.9]}, "highest_power_factor_over_relaxation_time_1e10_W_per_m_K2_s": {"300 K": 8.8, "600 K": 16, "900 K": 20}, "doping_at_that_power_factor_per_cm3": {"300 K": 2e+20, "600 K": 4e+20, "900 K": 6e+20}, "seebeck_coefficient_at_that_power_factor_microvolt_per_K": {"300 K": -161, "600 K": -175, "900 K": -184}, "gap_of_these_bands_eV": 2.45}, "ground_state": {"method": "r²SCAN+rVV10", "program": "dft", "energy_above_hull_meV_per_atom": 0, "magnetic_order": "none"}, "notes_on_the_results": {"notes": ["The bands are r²SCAN's, corrected by a fit to HSE06's own levels at 36 k-points. Near the edges the fit misses a point that is left out of it by about 8 meV, on average.", "The bands have a gap of 2.45 eV, against a gap of 1.84 eV in r²SCAN with spin–orbit coupling.", "Within 0.3 eV of their bottom, the conduction bands have minima at the zone-boundary point k = (0, 0, 1) (one valley, shared by 2 bands), at a point near k = (0.39, 0, 0) (2 valleys, 0.17 eV higher) and at Γ (one valley, 0.27 eV higher). Here k is in the reciprocal axes of the conventional cell. Valleys with a barrier of under 15 meV between them count as one. Where two bands cross, the interpolation can make the crossing look like a valley.", "The sums count the calculated bands' states within 1.2 eV of the band edges, with BoltzTraP2's limit on the Fermi function's argument (fd._FD_XMAX) set to 60. For the second set, our script finds the mean squared velocity at each energy in bins of 0.005 meV, on up to eight randomly shifted k-meshes.", "BoltzTraP2 interpolated the bands from 455 k-points that symmetry leaves distinct, and misses further points near the edges by about 1 meV. The crystal's lattice planes lie up to 11.9 Å apart, so each k-point near a band edge was put on a line of 16 across the zone, at right angles to those planes. As a check, the sums were repeated with lines of half as many, and with a Fourier series that is smoother from one line to the next, each time with other random shifts. That changes the given tables of Seebeck coefficients and conductivities by 2% or less, with a coefficient's size taken as at least 86 μV/K and at most 500.", "The values without an axis are for grains of all orientations side by side. It can conduct under 5% as well along c as it does at best, so the coefficient there is of little use."]}, "run_times": {"this_property": ["r²SCAN single point, 2 runs (16 atoms): 14 s (20 k-points) and 34 s (120 k-points) on 4 vCPUs (AMD EPYC).", "r²SCAN single point with band energies (16 atoms, 20 k-points, bands at 64 k-points): 18 s on 16 vCPUs (AMD EPYC).", "r²SCAN single point with band energies (16 atoms, 20 k-points, bands at 19 k-points): 21 s on 4 vCPUs (AMD EPYC).", "r²SCAN+SOC single point with band energies, 5 runs (16 atoms, 20 k-points): from 25 s (bands at 6 k-points) to 99 s (bands at 56 k-points) on 16 vCPUs (Intel Xeon), summing to 4.3 min.", "Gaussian-process model of a hybrid's correction to the bands, 3 runs: 1 to 2 s each on 4 vCPUs (AMD EPYC), summing to 5 s.", "HSE06+SOC single point with band energies, 5 runs (16 atoms, 12 k-points, bands at 6 k-points, light settings): 2.3 to 3.7 min each on 32 vCPUs (Intel Xeon), summing to 15 min.", "r²SCAN+SOC single point with band energies, 6 runs (16 atoms, 20 k-points): from 53 s to 90 s (both of those: bands at 59 k-points) on 16 vCPUs (Intel Xeon), summing to 7.1 min.", "BoltzTraP2, band interpolation and Boltzmann transport, 3 runs (16 atoms, 15 bands): from 13 s (253 irreducible k-points) to 18 s (455 irreducible k-points) on 4 vCPUs (AMD EPYC), summing to 46 s.", "BoltzTraP2, band interpolation and search for valleys (16 atoms, 15 bands, 106 irreducible k-points): 4 s on 4 vCPUs (AMD EPYC).", "Together these used 11 vCPU-hours."]}}